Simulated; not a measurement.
{"material": "amorphous SiO₂/largely crystalline HfO₂ with an oxide layer of 75% Ga and 25% Nd", "family": "dipole layers between amorphous silica and largely crystalline hafnia", "design": {"dopant": "Ga", "codopant": "Nd", "share": 25}, "added_cations_1e14_per_cm2": {"Ga": 5.44, "Nd": 1.81}, "method": "Learned potentials made this structure. NEP89 quenched the two films, and PET-MAD relaxed them, and then, with every mass set to 25 u, melted the middle of the stack at 5000 K, held it at 3200 K for 4.5 ps, cooled it to 1400 K in 9 ps and then to 100 K, and relaxed it. r²SCAN in our DFT code at 500 eV (PAW, Γ point, dipole correction) then relaxed it for up to 12 steps, towards 0.12 eV/Å. Atoms tagged 0 stayed where the potentials put them, and those tagged 2 moved as one body. The undoped stacks' and crystalline oxides' values were calculated beforehand in our DFT code, with the same PAW files. A threshold shift is the vacuum step of a blank, which is the same stack with a layer of HfO₂, less this stack's. The learned potential is poor for open 4f shells, so it melted La in place of Nd, and only the DFT relaxation tells the two apart. There Nd is trivalent, with its 4f electrons held in the core, so their levels are left out of the gap.", "check_against_measurements": "This method missed its check: for six elements, differences between mean shifts were 0.32 V off, where 0.25 was allowed and predicting no change gives 0.44. That supports a large change's direction, and not its size. The other quantities are unchecked. No measured shift was compared for Ga. No measured shift was compared for Nd.", "limits": "There is no silicon channel, gate metal or fixed charge, and the layer was put at the interface by hand. The potentials have no explicit long-range electrostatics. PET-MAD's energies favour large dipoles more than r²SCAN's do, so it probably exaggerates differences between layers. The slab's free faces can set its gap. The melt's height is fixed by an assumed volume for each oxide, which the added thickness mostly repeats.", "note": "This is one small glass. Its step scatters from glass to glass by 0.6 to 1.2 V, depending on the layer, so only the mean of many is a prediction. A state's shares are as our DFT code divides it among the atoms, and another division would give other shares.", "caution": "Some of these results are doubtful; see the notes after them.", "zero_of_the_shifts": "The blank only adds HfO₂ to HfO₂, which should shift nothing, yet its vacuum step lies 0.26 ± 0.05 V from that of the stack with no layer, for an unknown cause. So the zero of these shifts is unsure by about that much, and those from the blank were mostly more negative than the measured ones. This layer's mean shift is negative from the blank and positive from the stack with no layer, so the calculation doesn't show which way it moves a threshold.", "threshold_shift_of_all_cells_V": {"mean": -0.177, "standard_error": 0.075, "cells": 128, "mean_from_the_stack_with_no_layer": 0.088}, "r2SCAN": {"vacuum_step_hafnia_less_silica_eV": -0.946, "slab_gap_eV": 4.379, "highest_filled_state_shares": {"Si": 0.02, "O": 0.93, "Hf": 0.03, "Ga": 0.03, "Nd": 0.0}, "lowest_empty_state_shares": {"Si": 0.0, "O": 0.39, "Hf": 0.61, "Ga": 0.0, "Nd": 0.0}, "threshold_shift_V": -0.562, "largest_force_left_eV_per_angstrom": 0.058, "dopants": {"Ga": {"effective_coordination_number": 4.06, "oxygen_bond_angstrom": 1.851, "share_of_its_oxygens_on_Si": 0.5, "share_of_its_oxygens_on_Hf": 0.45}, "Nd": {"effective_coordination_number": 5.67, "oxygen_bond_angstrom": 2.404, "share_of_its_oxygens_on_Si": 0.73, "share_of_its_oxygens_on_Hf": 0.27}}, "Si_O_Si_bridges": 42, "oxygens_on_one_Si": 12, "O_O_bonds": 0}, "structure_from_the_learned_potentials": {"cell_angstrom": [10.5, 10.5, 29.0], "elements": "Si O O O O O O Si O Si O O Si O Si Si O O O O O O O Si O Si Si Si O Si O O Si O Si O O O Si Si O O O O O O Si Si O O O O O O Si Si O O O O O Si Si O O O O Si O Si O Si O Hf Hf O Hf Hf Hf O O Hf Hf O O Hf Hf O Hf O O O O O O O Hf O Hf Hf O O O Hf O O O O O O Hf O O Hf O O O Hf O O O Hf O O O Hf O Hf O O O O O O O Hf Hf O Hf Hf O O O O Ga O O Ga Ga O O O Ga Ga O O Nd O O O O O Ga Nd", "tags": "00010101010100010110011010101001110000010110100111100011001011001011111012222121222122121121212221111221221122111111122222211221112121211221211111111111111111111111", "positions_angstrom": [[4.192, 7.309, 6.422], [10.113, 2.678, 7.098], [5.676, 0.878, 5.3], [5.55, 4.961, 14.728], [7.445, 2.252, 6.806], [4.242, 7.089, 12.834], [2.158, 2.069, 6.577], [6.207, 9.156, 11.374], [2.629, 6.923, 6.195], [3.376, 3.4, 12.304], [1.363, 6.406, 8.523], [2.691, 7.271, 10.684], [7.486, 5.762, 8.757], [6.693, 7.176, 8.644], [5.198, 10.013, 6.12], [8.309, 0.279, 9.919], [8.448, 8.192, 6.556], [7.765, 5.482, 10.302], [8.748, 5.978, 12.692], [10.499, 6.681, 6.155], [5.989, 3.708, 5.433], [7.326, 3.22, 13.573], [0.774, 8.872, 10.19], [3.377, 1.341, 7.373], [9.348, 0.0, 11.144], [1.363, 6.176, 6.895], [0.389, 0.662, 13.944], [5.959, 2.256, 6.183], [5.701, 9.787, 12.789], [1.162, 3.162, 7.259], [6.44, 9.789, 7.141], [6.305, 5.394, 12.36], [1.231, 7.24, 10.032], [9.956, 2.001, 13.667], [8.837, 1.728, 7.403], [5.156, 6.067, 6.063], [8.263, 9.516, 8.959], [6.666, 4.734, 7.803], [5.213, 7.354, 9.261], [10.363, 6.32, 12.689], [4.788, 8.552, 5.516], [4.952, 3.187, 12.651], [4.866, 6.148, 10.268], [4.737, 2.256, 7.283], [6.953, 0.108, 10.852], [1.644, 3.34, 8.814], [6.424, 5.077, 6.209], [5.427, 9.579, 14.453], [6.534, 0.248, 14.982], [2.951, 2.482, 11.048], [2.542, 3.023, 13.614], [8.926, 6.031, 8.073], [8.643, 1.626, 9.011], [3.774, 10.405, 6.789], [6.017, 4.182, 13.396], [7.486, 6.241, 11.719], [4.245, 7.67, 8.02], [7.83, 5.786, 5.708], [5.209, 8.728, 10.194], [1.404, 4.589, 6.572], [0.073, 7.658, 13.522], [0.493, 10.26, 11.041], [8.938, 6.659, 6.563], [8.978, 0.225, 6.791], [9.652, 10.15, 14.389], [2.813, 1.052, 8.87], [0.278, 6.431, 11.094], [2.035, 2.083, 9.807], [0.804, 1.148, 10.256], [3.759, 6.364, 11.508], [7.206, 7.866, 11.606], [8.029, 9.513, 7.349], [0.794, 9.484, 20.051], [9.574, 1.372, 23.273], [4.327, 9.205, 22.172], [0.828, 7.766, 23.696], [6.076, 1.37, 23.273], [0.776, 2.917, 18.012], [9.574, 6.621, 23.272], [2.622, 9.046, 18.262], [2.576, 8.088, 21.879], [7.824, 9.208, 22.175], [2.576, 6.618, 23.269], [4.277, 4.158, 20.042], [0.822, 5.325, 23.638], [0.826, 3.954, 22.17], [9.718, 5.461, 19.61], [7.82, 5.328, 23.645], [2.587, 0.199, 19.486], [9.533, 4.255, 17.958], [7.827, 2.52, 23.699], [9.651, 9.546, 18.044], [6.076, 2.84, 21.884], [1.462, 0.818, 15.089], [7.827, 7.769, 23.7], [4.325, 7.766, 23.698], [7.824, 3.958, 22.173], [2.63, 3.928, 18.104], [7.916, 8.384, 17.831], [6.15, 0.246, 19.567], [7.809, 9.476, 19.95], [2.576, 2.838, 21.878], [4.324, 2.517, 23.698], [4.561, 8.168, 18.223], [7.821, 0.079, 23.648], [9.564, 0.119, 21.688], [3.104, 4.924, 11.833], [7.841, 1.571, 19.84], [0.828, 2.516, 23.697], [2.571, 0.114, 21.687], [2.473, 5.445, 19.52], [9.281, 7.082, 18.6], [4.147, 6.624, 19.463], [4.293, 2.795, 18.23], [0.95, 1.457, 19.564], [6.46, 7.011, 18.465], [4.443, 2.283, 16.092], [0.826, 9.204, 22.171], [9.574, 8.093, 21.884], [6.071, 0.118, 21.688], [0.822, 0.076, 23.64], [4.326, 3.956, 22.17], [2.572, 5.364, 21.686], [4.286, 1.416, 19.678], [4.042, 7.368, 16.453], [6.076, 6.618, 23.272], [6.07, 5.367, 21.686], [5.897, 5.428, 19.558], [6.184, 1.563, 17.956], [0.86, 6.708, 20.034], [4.326, 0.075, 23.643], [7.67, 2.751, 16.221], [6.077, 8.091, 21.884], [4.469, 9.418, 20.007], [9.563, 5.368, 21.687], [7.861, 2.943, 18.315], [9.612, 0.404, 19.538], [9.575, 2.842, 21.884], [2.576, 1.369, 23.27], [0.683, 8.119, 18.47], [4.325, 5.324, 23.642], [6.092, 9.487, 17.88], [7.821, 4.481, 19.958], [0.783, 4.109, 19.908], [1.782, 4.313, 14.609], [5.98, 4.07, 18.107], [1.74, 6.381, 17.84], [9.945, 8.438, 15.069], [2.251, 6.983, 16.179], [0.848, 8.169, 16.27], [0.783, 3.583, 15.994], [1.012, 10.464, 12.557], [4.676, 6.619, 14.633], [6.183, 1.688, 16.083], [5.843, 8.086, 14.769], [0.387, 5.016, 13.524], [9.152, 3.996, 14.981], [2.617, 1.337, 17.634], [4.022, 10.085, 15.032], [8.463, 7.985, 16.02], [9.55, 1.759, 17.964], [2.769, 5.816, 14.895], [3.094, 0.967, 15.803], [7.911, 0.964, 13.19]]}, "structure_after_r2SCAN": {"cell_angstrom": [10.5, 10.5, 29.0], "elements": "Si O O O O O O Si O Si O O Si O Si Si O O O O O O O Si O Si Si Si O Si O O Si O Si O O O Si Si O O O O O O Si Si O O O O O O Si Si O O O O O Si Si O O O O Si O Si O Si O Hf Hf O Hf Hf Hf O O Hf Hf O O Hf Hf O Hf O O O O O O O Hf O Hf Hf O O O Hf O O O O O O Hf O O Hf O O O Hf O O O Hf O O O Hf O Hf O O O O O O O Hf Hf O Hf Hf O O O O Ga O O Ga Ga O O O Ga Ga O O Nd O O O O O Ga Nd", "tags": "00010101010100010110011010101001110000010110100111100011001011001011111012222121222122121121212221111221221122111111122222211221112121211221211111111111111111111111", "positions_angstrom": [[4.192, 7.309, 6.422], [10.113, 2.678, 7.098], [5.676, 0.878, 5.3], [5.588, 4.829, 14.639], [7.445, 2.252, 6.806], [4.261, 7.058, 12.784], [2.158, 2.069, 6.577], [6.229, 9.134, 11.319], [2.629, 6.923, 6.195], [3.431, 3.327, 12.245], [1.363, 6.406, 8.523], [2.655, 7.234, 10.706], [7.486, 5.762, 8.757], [6.693, 7.176, 8.644], [5.198, 10.013, 6.12], [8.317, 0.281, 9.912], [8.448, 8.192, 6.556], [7.78, 5.448, 10.286], [8.759, 5.96, 12.67], [10.499, 6.681, 6.155], [5.989, 3.708, 5.433], [7.396, 3.135, 13.415], [0.739, 8.822, 10.133], [3.377, 1.341, 7.373], [9.352, -0.03, 11.132], [1.363, 6.176, 6.895], [0.384, 0.545, 13.841], [5.959, 2.256, 6.183], [5.71, 9.736, 12.719], [1.162, 3.162, 7.259], [6.44, 9.789, 7.141], [6.317, 5.366, 12.312], [1.215, 7.2, 10.016], [9.964, 1.889, 13.582], [8.837, 1.728, 7.403], [5.156, 6.067, 6.063], [8.263, 9.516, 8.959], [6.666, 4.734, 7.803], [5.213, 7.354, 9.261], [10.387, 6.208, 12.602], [4.788, 8.552, 5.516], [5.012, 3.119, 12.53], [4.843, 6.135, 10.232], [4.737, 2.256, 7.283], [6.967, 0.113, 10.843], [1.644, 3.34, 8.814], [6.424, 5.077, 6.209], [5.481, 9.44, 14.359], [6.596, 0.1, 14.868], [2.952, 2.429, 11.005], [2.612, 2.876, 13.539], [8.926, 6.031, 8.073], [8.643, 1.626, 9.011], [3.774, 10.405, 6.789], [6.08, 4.094, 13.294], [7.503, 6.22, 11.696], [4.245, 7.67, 8.02], [7.83, 5.786, 5.708], [5.206, 8.74, 10.156], [1.404, 4.589, 6.572], [0.202, 7.561, 13.371], [0.494, 10.216, 10.975], [8.938, 6.659, 6.563], [8.978, 0.225, 6.791], [9.634, 10.021, 14.217], [2.813, 1.052, 8.87], [0.254, 6.32, 11.0], [2.009, 2.067, 9.79], [0.772, 1.112, 10.184], [3.748, 6.318, 11.483], [7.225, 7.841, 11.532], [8.029, 9.513, 7.349], [0.814, 9.241, 19.804], [9.608, 1.112, 23.015], [4.36, 8.945, 21.914], [0.861, 7.506, 23.438], [6.108, 1.11, 23.016], [0.83, 2.674, 17.805], [9.608, 6.361, 23.014], [2.657, 8.83, 18.034], [2.61, 7.829, 21.622], [7.857, 8.948, 21.917], [2.609, 6.358, 23.011], [4.319, 3.917, 19.791], [0.855, 5.066, 23.381], [0.859, 3.695, 21.912], [9.743, 5.228, 19.347], [7.854, 5.068, 23.388], [2.614, -0.035, 19.25], [9.545, 4.044, 17.678], [7.86, 2.26, 23.441], [9.666, 9.328, 17.794], [6.109, 2.581, 21.626], [1.443, 0.631, 15.004], [7.86, 7.51, 23.442], [4.358, 7.507, 23.44], [7.857, 3.698, 21.915], [2.662, 3.722, 17.873], [7.938, 8.158, 17.585], [6.184, 0.016, 19.327], [7.841, 9.224, 19.7], [2.609, 2.578, 21.62], [4.356, 2.257, 23.44], [4.604, 7.956, 18.015], [7.854, -0.181, 23.39], [9.597, -0.141, 21.43], [3.137, 4.858, 11.805], [7.871, 1.329, 19.612], [0.861, 2.257, 23.439], [2.604, -0.146, 21.429], [2.502, 5.229, 19.266], [9.306, 6.854, 18.351], [4.181, 6.379, 19.209], [4.321, 2.59, 18.044], [0.976, 1.212, 19.352], [6.483, 6.793, 18.225], [4.457, 2.129, 15.897], [0.859, 8.945, 21.913], [9.607, 7.833, 21.626], [6.104, -0.142, 21.43], [0.855, -0.184, 23.383], [4.358, 3.696, 21.913], [2.605, 5.104, 21.428], [4.316, 1.17, 19.457], [4.074, 7.212, 16.228], [6.109, 6.358, 23.014], [6.103, 5.107, 21.428], [5.933, 5.202, 19.305], [6.205, 1.367, 17.755], [0.883, 6.463, 19.787], [4.359, -0.184, 23.385], [7.716, 2.546, 16.012], [6.11, 7.831, 21.626], [4.509, 9.171, 19.766], [9.596, 5.108, 21.429], [7.906, 2.716, 18.098], [9.641, 0.164, 19.298], [9.608, 2.582, 21.626], [2.609, 1.109, 23.013], [0.695, 7.893, 18.234], [4.358, 5.065, 23.384], [6.125, 9.278, 17.641], [7.858, 4.237, 19.707], [0.802, 3.87, 19.645], [1.811, 4.176, 14.48], [6.012, 3.859, 17.863], [1.777, 6.176, 17.588], [9.979, 8.31, 14.884], [2.282, 6.848, 15.95], [0.869, 8.008, 16.077], [0.818, 3.382, 15.815], [1.064, 10.402, 12.466], [4.755, 6.502, 14.52], [6.189, 1.556, 15.901], [5.951, 7.96, 14.648], [0.38, 4.883, 13.418], [9.234, 3.807, 14.865], [2.637, 1.159, 17.442], [4.062, 9.926, 14.915], [8.511, 7.755, 15.782], [9.589, 1.543, 17.752], [2.799, 5.666, 14.692], [3.113, 0.818, 15.615], [7.919, 0.866, 13.132]]}, "notes_on_the_results": {"known_limit": "Where our DFT code holds a lanthanide's 4f shell in the core, it uses pslibrary's PAW files with an added f projector. That projector was set by agreement with VASP, so a repeat in VASP isn't wholly independent. "}, "run_times": ["melt and quench of 2 cells with the learned potential PET-MAD, 64 runs (164 atoms): 2,640 to 5,559 s each on 4 vCPUs (AMD EPYC, Intel Xeon).", "r²SCAN relaxation in our DFT code, 128 runs (164 atoms): 117 to 1,167 s each on 16 vCPUs (AMD EPYC, Intel Xeon).", "HSE06 single point in our DFT code, 4 runs (164 atoms): 481 to 775 s each on 16 vCPUs (AMD EPYC, Intel Xeon)."]}